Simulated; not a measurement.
{"material": "amorphous SiO₂/largely crystalline HfO₂ with an oxide layer of 75% Ba and 25% Ge", "family": "dipole layers between amorphous silica and largely crystalline hafnia", "design": {"dopant": "Ba", "codopant": "Ge", "share": 25}, "added_cations_1e14_per_cm2": {"Ba": 5.44, "Ge": 1.81}, "method": "Learned potentials made this structure. NEP89 quenched the two films, and PET-MAD relaxed them, and then, with every mass set to 25 u, melted the middle of the stack at 5000 K, held it at 3200 K for 4.5 ps, cooled it to 1400 K in 9 ps and then to 100 K, and relaxed it. r²SCAN at 500 eV (PAW, Γ point, dipole correction) then relaxed it for up to 12 steps, towards 0.12 eV/Å. Atoms tagged 0 stayed where the potentials put them, and those tagged 2 moved as one body. The undoped stacks' and crystalline oxides' values were calculated beforehand in the DFT code, with the same PAW files. A threshold shift is the vacuum step of a blank, which is the same stack with a layer of HfO₂, less this stack's.", "check_against_measurements": "This method missed its check: for six elements, differences between mean shifts were 0.32 V off, where 0.25 was allowed and predicting no change gives 0.44. That supports a large change's direction, and not its size. The other quantities are unchecked. No measured shift was compared for Ba. No measured shift was compared for Ge.", "limits": "There is no silicon channel, gate metal or fixed charge, and the layer was put at the interface by hand. The potentials have no explicit long-range electrostatics. PET-MAD's energies favour large dipoles more than r²SCAN's do, so it probably exaggerates differences between layers. The slab's free faces can set its gap. The melt's height is fixed by an assumed volume for each oxide, which the added thickness mostly repeats.", "note": "This is one small glass. Its step scatters from glass to glass by 0.6 to 1.2 V, depending on the layer, so only the mean of many is a prediction. A state's shares are as the DFT code divides it among the atoms, and another division would give other shares.", "zero_of_the_shifts": "The blank only adds HfO₂ to HfO₂, which should shift nothing, yet its vacuum step lies 0.26 ± 0.05 V from that of the stack with no layer, for an unknown cause. So the zero of these shifts is unsure by about that much, and those from the blank were mostly more negative than the measured ones.", "threshold_shift_of_all_cells_V": {"mean": -1.152, "standard_error": 0.093, "cells": 126, "mean_from_the_stack_with_no_layer": -0.889}, "r2SCAN": {"vacuum_step_hafnia_less_silica_eV": -1.329, "slab_gap_eV": 3.715, "highest_filled_state_shares": {"O": 0.92, "Si": 0.04, "Hf": 0.0, "Ba": 0.04, "Ge": 0.0}, "lowest_empty_state_shares": {"O": 0.61, "Si": 0.08, "Hf": 0.02, "Ba": 0.07, "Ge": 0.22}, "threshold_shift_V": 0.562, "largest_force_left_eV_per_angstrom": 0.059, "dopants": {"Ba": {"effective_coordination_number": 5.48, "oxygen_bond_angstrom": 2.714, "share_of_its_oxygens_on_Si": 0.54, "share_of_its_oxygens_on_Hf": 0.61}, "Ge": {"effective_coordination_number": 3.84, "oxygen_bond_angstrom": 1.758, "share_of_its_oxygens_on_Si": 0.88, "share_of_its_oxygens_on_Hf": 0.0}}, "Si_O_Si_bridges": 39, "oxygens_on_one_Si": 18, "O_O_bonds": 0}, "structure_from_the_learned_potentials": {"cell_angstrom": [10.5, 10.5, 30.0], "elements": "O Si Si O O Si Si O O Si O O O O O O Si Si O O O O O Si O O O O O Si O O Si Si Si O O O O O Si O Si O O Si O Si O O O O O O Si Si Si O Si O Si O O O O O Si Si Si O O O O O Hf O O O O O Hf O Hf O Hf O O O O Hf O O O O O Hf O Hf Hf O Hf O O Hf Hf O O O O Hf O O Hf O O Hf Hf O Hf Hf O Hf Hf O O O Hf O O O O Hf O Hf O O Hf Hf O O O O O O Ba O O O Ba Ba O Ge O O O O O Ba Ba O Ge Ba", "tags": "100010010110110111110011000011111010011100101100100110011100101100100111222212212121221211222221122221211212112212211212111111212112211222111111111111111111111111", "positions_angstrom": [[10.078, 1.796, 17.118], [0.858, 0.258, 6.757], [0.683, 7.931, 6.409], [0.767, 7.976, 8.04], [6.65, 7.056, 18.344], [5.648, 7.048, 6.664], [1.409, 3.101, 6.822], [4.36, 6.736, 13.748], [6.904, 7.275, 5.612], [2.311, 1.678, 12.27], [10.119, 9.67, 12.632], [8.52, 2.298, 8.285], [2.095, 5.922, 13.939], [9.115, 1.035, 14.069], [2.857, 6.079, 8.129], [4.75, 9.068, 11.536], [3.435, 6.041, 14.949], [3.092, 9.315, 11.341], [9.182, 7.456, 11.467], [2.244, 8.844, 10.037], [10.346, 3.455, 6.564], [1.143, 9.414, 5.875], [2.836, 0.374, 11.492], [9.267, 9.076, 11.424], [4.306, 6.373, 6.008], [8.108, 4.556, 7.063], [7.948, 8.412, 7.696], [8.141, 2.042, 5.812], [7.644, 9.494, 11.689], [8.248, 2.932, 9.765], [7.793, 5.263, 11.864], [2.432, 8.459, 12.566], [6.27, 8.901, 10.953], [8.178, 8.204, 6.076], [7.741, 0.873, 14.936], [1.36, 10.481, 8.28], [1.685, 6.778, 5.881], [1.698, 2.674, 11.141], [6.229, 9.702, 9.592], [4.006, 4.621, 15.393], [8.206, 0.493, 6.365], [6.148, 6.028, 7.812], [5.521, 3.904, 15.527], [6.993, 0.261, 7.46], [6.218, 4.519, 16.887], [0.041, 0.178, 13.859], [1.627, 2.932, 8.409], [8.802, 3.104, 6.888], [10.051, 9.448, 10.034], [5.395, 8.51, 7.393], [6.852, 3.969, 9.314], [9.856, 3.424, 10.074], [3.374, 6.314, 11.015], [9.749, 0.4, 6.879], [2.838, 5.842, 6.535], [0.991, 3.443, 9.858], [8.024, 6.462, 10.881], [6.582, 7.318, 10.882], [6.639, 9.308, 8.129], [1.596, 1.596, 6.189], [8.776, 2.756, 17.022], [2.412, 4.269, 6.249], [6.483, 1.006, 13.882], [7.738, 2.301, 11.109], [9.667, 7.594, 5.886], [8.064, 9.692, 5.37], [2.959, 5.376, 9.622], [0.899, 9.18, 9.13], [7.376, 5.182, 8.38], [8.346, 6.085, 9.331], [7.713, 2.131, 15.959], [1.398, 5.004, 9.999], [4.515, 6.48, 22.818], [4.185, 8.229, 24.629], [3.036, 9.98, 24.203], [6.993, 4.73, 24.583], [8.07, 5.2, 19.758], [9.438, 8.232, 24.626], [7.036, 9.983, 22.624], [9.17, 4.243, 16.484], [0.372, 1.23, 23.097], [6.363, 4.085, 14.195], [5.629, 4.729, 23.105], [6.219, 9.713, 18.902], [3.039, 2.979, 24.201], [1.741, 4.735, 24.579], [4.92, 2.348, 15.728], [7.042, 6.474, 22.622], [5.849, 0.811, 20.887], [7.534, 9.977, 20.505], [4.512, 2.98, 22.81], [4.511, 9.982, 22.819], [9.763, 6.483, 22.813], [1.74, 1.23, 24.569], [9.437, 4.735, 24.63], [1.637, 9.748, 20.492], [8.003, 7.233, 16.166], [8.292, 6.48, 24.206], [5.627, 1.232, 23.108], [9.435, 1.226, 24.625], [8.29, 2.981, 24.211], [0.934, 10.214, 18.698], [1.787, 2.984, 22.617], [9.903, 6.666, 20.127], [2.935, 6.32, 20.719], [7.042, 2.98, 22.625], [0.628, 1.03, 20.95], [9.763, 2.984, 22.821], [8.577, 1.276, 20.58], [4.572, 9.838, 20.194], [9.756, 9.98, 22.808], [6.996, 8.23, 24.575], [8.892, 3.414, 20.496], [1.787, 9.977, 22.616], [1.791, 6.479, 22.617], [2.026, 2.595, 20.297], [6.548, 6.542, 20.393], [4.181, 1.234, 24.629], [7.425, 8.854, 17.382], [3.039, 6.479, 24.204], [8.134, 2.828, 18.53], [9.951, 0.959, 18.98], [7.983, 5.718, 17.382], [8.672, 9.934, 18.659], [7.742, 9.987, 15.725], [3.194, 6.838, 16.335], [0.378, 4.734, 23.102], [0.333, 8.303, 21.008], [1.744, 8.232, 24.573], [0.084, 2.972, 19.499], [4.498, 6.508, 19.429], [8.29, 9.979, 24.205], [6.993, 1.234, 24.584], [4.48, 7.633, 17.714], [3.164, 8.462, 20.902], [4.183, 4.726, 24.624], [0.376, 8.233, 23.098], [5.625, 8.231, 23.105], [8.248, 7.896, 20.468], [3.157, 0.804, 20.389], [2.959, 4.334, 20.645], [5.813, 8.394, 21.046], [5.632, 8.56, 16.458], [1.449, 6.435, 19.509], [8.86, 3.565, 13.207], [0.61, 10.014, 15.137], [2.637, 2.728, 18.45], [3.627, 9.224, 18.434], [5.483, 3.818, 11.575], [5.244, 3.123, 19.207], [9.684, 6.453, 18.178], [2.923, 6.806, 12.607], [1.064, 1.364, 13.27], [3.979, 4.201, 9.685], [3.998, 10.32, 14.629], [10.252, 4.843, 21.075], [5.766, 4.834, 21.048], [1.241, 4.765, 17.503], [2.378, 0.417, 16.628], [3.677, 2.223, 13.072], [4.743, 1.284, 14.307], [6.542, 8.125, 14.137]]}, "structure_after_r2SCAN": {"cell_angstrom": [10.5, 10.5, 30.0], "elements": "O Si Si O O Si Si O O Si O O O O O O Si Si O O O O O Si O O O O O Si O O Si Si Si O O O O O Si O Si O O Si O Si O O O O O O Si Si Si O Si O Si O O O O O Si Si Si O O O O O Hf O O O O O Hf O Hf O Hf O O O O Hf O O O O O Hf O Hf Hf O Hf O O Hf Hf O O O O Hf O O Hf O O Hf Hf O Hf Hf O Hf Hf O O O Hf O O O O Hf O Hf O O Hf Hf O O O O O O Ba O O O Ba Ba O Ge O O O O O Ba Ba O Ge Ba", "tags": "100010010110110111110011000011111010011100101100100110011100101100100111222212212121221211222221122221211212112212211212111111212112211222111111111111111111111111", "positions_angstrom": [[9.767, 1.314, 16.98], [0.858, 0.258, 6.757], [0.683, 7.931, 6.409], [0.767, 7.976, 8.04], [6.407, 6.619, 18.177], [5.648, 7.048, 6.664], [1.409, 3.101, 6.822], [4.172, 6.496, 13.702], [6.904, 7.275, 5.612], [2.107, 1.609, 12.284], [10.156, 9.64, 12.482], [8.52, 2.298, 8.285], [1.912, 5.657, 13.703], [8.848, 0.798, 13.925], [2.857, 6.079, 8.129], [4.678, 9.105, 11.524], [3.179, 5.74, 14.802], [3.01, 9.246, 11.381], [9.12, 7.426, 11.464], [2.213, 8.798, 10.036], [10.346, 3.455, 6.564], [1.143, 9.414, 5.875], [2.59, 0.268, 11.557], [9.217, 9.047, 11.354], [4.306, 6.373, 6.008], [8.108, 4.556, 7.063], [7.948, 8.412, 7.696], [8.141, 2.042, 5.812], [7.621, 9.484, 11.667], [8.24, 2.94, 9.75], [7.681, 5.286, 11.948], [2.364, 8.31, 12.548], [6.212, 8.922, 10.985], [8.178, 8.204, 6.076], [7.437, 0.484, 14.704], [1.36, 10.481, 8.28], [1.685, 6.778, 5.881], [1.574, 2.613, 11.126], [6.212, 9.676, 9.593], [3.778, 4.322, 15.219], [8.206, 0.493, 6.365], [6.148, 6.028, 7.812], [5.296, 3.652, 15.426], [6.993, 0.261, 7.46], [5.924, 4.188, 16.831], [-0.145, 0.082, 13.79], [1.627, 2.932, 8.409], [8.802, 3.104, 6.888], [9.993, 9.4, 9.953], [5.395, 8.51, 7.393], [6.852, 3.969, 9.314], [9.816, 3.476, 10.046], [3.399, 6.301, 10.92], [9.749, 0.4, 6.879], [2.838, 5.842, 6.535], [0.954, 3.437, 9.846], [7.946, 6.443, 10.903], [6.519, 7.327, 10.91], [6.639, 9.308, 8.129], [1.596, 1.596, 6.189], [8.465, 2.264, 16.882], [2.412, 4.269, 6.249], [6.204, 0.822, 13.661], [7.731, 2.262, 11.072], [9.667, 7.594, 5.886], [8.064, 9.692, 5.37], [2.964, 5.337, 9.591], [0.899, 9.18, 9.13], [7.376, 5.182, 8.38], [8.31, 6.073, 9.366], [7.376, 1.623, 15.868], [1.407, 4.98, 10.011], [4.231, 5.892, 22.633], [3.901, 7.642, 24.444], [2.752, 9.392, 24.018], [6.71, 4.142, 24.398], [7.798, 4.703, 19.536], [9.154, 7.645, 24.441], [6.753, 9.396, 22.438], [8.861, 3.746, 16.321], [0.089, 0.642, 22.912], [6.216, 3.999, 14.165], [5.346, 4.141, 22.919], [5.914, 9.205, 18.694], [2.756, 2.392, 24.016], [1.458, 4.148, 24.394], [4.744, 2.098, 15.608], [6.758, 5.886, 22.436], [5.571, 0.242, 20.724], [7.25, 9.404, 20.299], [4.229, 2.392, 22.625], [4.227, 9.395, 22.633], [9.48, 5.896, 22.628], [1.456, 0.642, 24.384], [9.153, 4.148, 24.444], [1.349, 9.165, 20.308], [7.898, 6.784, 16.086], [8.009, 5.892, 24.021], [5.344, 0.644, 22.923], [9.151, 0.638, 24.44], [8.007, 2.393, 24.026], [0.638, 9.631, 18.515], [1.503, 2.396, 22.432], [9.638, 6.099, 19.993], [2.708, 5.744, 20.563], [6.759, 2.393, 22.44], [0.343, 0.437, 20.766], [9.479, 2.396, 22.636], [8.293, 0.708, 20.381], [4.29, 9.292, 20.029], [9.473, 9.392, 22.623], [6.712, 7.642, 24.39], [8.571, 2.842, 20.326], [1.503, 9.389, 22.431], [1.508, 5.892, 22.431], [1.73, 2.025, 20.126], [6.274, 5.996, 20.203], [3.898, 0.647, 24.444], [7.114, 8.418, 17.087], [2.755, 5.891, 24.019], [7.811, 2.352, 18.382], [9.675, 0.386, 18.788], [7.768, 5.251, 17.321], [8.365, 9.398, 18.438], [7.4, 9.521, 15.357], [2.844, 6.441, 16.215], [0.094, 4.146, 22.917], [0.048, 7.744, 20.833], [1.46, 7.644, 24.388], [-0.22, 2.395, 19.363], [4.236, 5.925, 19.225], [8.007, 9.392, 24.02], [6.709, 0.646, 24.399], [4.256, 7.114, 17.537], [2.885, 7.889, 20.724], [3.9, 4.138, 24.439], [0.093, 7.646, 22.913], [5.341, 7.644, 22.92], [7.98, 7.348, 20.309], [2.862, 0.243, 20.195], [2.694, 3.749, 20.488], [5.533, 7.833, 20.851], [5.371, 7.949, 16.17], [1.189, 5.846, 19.412], [8.755, 3.384, 13.227], [0.358, 9.848, 15.051], [2.335, 2.187, 18.279], [3.373, 8.669, 18.265], [5.388, 3.547, 11.501], [4.94, 2.594, 19.0], [9.511, 5.888, 18.045], [2.814, 6.654, 12.502], [0.831, 1.368, 13.29], [3.947, 4.127, 9.637], [3.633, 10.176, 14.458], [9.915, 4.261, 20.91], [5.515, 4.261, 20.854], [0.998, 4.271, 17.364], [2.198, -0.075, 16.559], [3.492, 2.143, 13.027], [4.496, 1.071, 14.18], [6.677, 7.139, 13.921]]}, "run_times": ["melt and quench of 2 cells with the learned potential PET-MAD, 64 runs (162 atoms): 2,371 to 5,927 s each on 4 vCPUs (AMD EPYC, Intel Xeon).", "r²SCAN relaxation, 126 runs (162 atoms): 121 to 983 s each on 16 vCPUs (AMD EPYC, Intel Xeon).", "HSE06 single point, 4 runs (162 atoms): 377 to 1,024 s each on 16 vCPUs (AMD EPYC, Intel Xeon).", "r²SCAN relaxation (162 atoms): 635 s on 16 vCPUs (AMD EPYC)."]}